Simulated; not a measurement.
{"formula": "Li3MoO4", "space_group": "Pmmn", "property": "refractive index and optical absorption", "method": {"name": "r²SCAN+U by independent particles, moved to HSE06's gap, without excitons, local fields, phonons or spin–orbit coupling", "program": "dft", "known_error": "We have no test on magnets, and in our tests on 54 other crystals with direct gaps over 1.2 eV, it missed the refractive index measured below the gap by 3% on average."}, "notes": ["In a magnet one shift for all transitions is crude, and those within an ion's own shell, which colour many such crystals, are missing.", "The onsets share the error of HSE06's gap. In our one test on a magnet of a 4d or 5d metal HSE06's gap was about 2 eV wider than the measured one, and in 44 magnetic insulators of 3d metals it missed by 0.7 eV on average.", "The remaining notes are on the crystal's structure and ground state.", "The gap in r²SCAN+U may be too narrow, but a U on Mo or W can also open a gap in a crystal that is really a metal.", "r²SCAN+U can choose the wrong magnetic order, or give one to a crystal that really has none.", "A U can give moments to a compound with one d electron that really has none, as it does the metal SrVO₃, and VO₂, whose ions really pair."], "caution": "Some of these results are doubtful; see the notes after them.", "values": {"refractive_index_at_long_wavelengths": 2.07, "electronic_permittivity": 4.3, "refractive_index_at_589_nm": 1.99, "refractive_index_at_589_nm_by_polarisation": {"along a": 2.14, "along b": 1.76, "along c": 2.05}, "birefringence_at_long_wavelengths": 0.081, "birefringence_at_589_nm": 0.394, "abbe_number": null, "onset_of_direct_absorption_at_1_per_μm_eV": 1.43, "onset_above_band_gap_eV": 0.07, "onset_of_direct_absorption_at_10_per_μm_eV": 3.18, "direct_absorption_at_589_nm_per_μm": 2.4, "efficiency_of_an_ideal_solar_cell_0.5_μm_thick_by_direct_absorption_percent": 23.0}, "structure": {"origin_choice": 2, "cell": {"a": 4.076, "b": 6.697, "c": 5.991}, "sites": [["Li", "2a", 0.25, 0.25, 0.1907], ["Li", "4e", 0.25, 0.5055, 0.655], ["Mo", "2b", 0.25, 0.75, 0.1511], ["O", "2a", 0.25, 0.25, 0.845], ["O", "2b", 0.25, 0.75, 0.8497], ["O", "4e", 0.25, 0.521, 0.327]], "relaxed_in": "r²SCAN+U (U = 2.7 eV on Mo)", "starting_structure": "a calculated one from the Open Quantum Materials Database"}, "ground_state": {"method": "r²SCAN+U", "program": "dft", "energy_above_hull_meV_per_atom": 5, "magnetic_order": "antiferromagnetic"}, "notes_on_the_results": {"notes": ["Every transition is moved up by 0.26 eV, which makes the least direct gap 1.42 eV, as in HSE06. The band gap in HSE06 is 1.36 eV, and without phonons nothing is absorbed between the two.", "The transition across r²SCAN+U's least direct gap is forbidden or nearly so: its Kane energy 2|p|²/m is under 0.01 eV. No transition at that point up to 3.0 eV higher has a mean Kane energy of 1 eV.", "Some polarisation reaches 1 per μm at 1.42 eV, and at 1.76 eV all of them do, a spread of 0.34 eV. By axis, it is first reached at 1.75 eV along a, 1.42 eV along b and 1.59 eV along c.", "Up to 8 eV, the mean ε₂, smoothed by 0.1 eV, has peaks of 0.78 at 1.9 eV, 2.7 at 3.3 eV and 6.0 at 7.4 eV.", "Light of 589 nm lies above the direct gap, so the index there is the real part of a complex one, which we haven't tested and which can change fast with the wavelength. The mean index rises by 0.0793 from 656 to 486 nm, for an Abbe number of 12.5, which doesn't count, since the crystal absorbs at or near those wavelengths.", "Sunlight (AM1.5G) offers 34.4 mA/cm² above the band gap of 1.36 eV, of which a film 500 nm thick on a mirror, with no reflection at its front, absorbs 23.7 by direct transitions. With only the radiative loss of a perfect absorber with that gap, a film's efficiency would be 23.0%.", "The order of its spins splits polarisations that the given structure makes alike, so the spread of the onsets is unsure, and the birefringence may owe something to that order.", "HSE06 can hold up moments and open a false gap in a compound of a 4d or 5d metal that is really a metal, as many ruthenates and molybdates are.", "The remaining notes are on the crystal's structure and ground state.", "Against the structure on which the magnetic orders were first compared, the lowest one's relaxation strains the crystal by up to 2.3% and shifts atoms by up to 0.06 Å."]}, "run_times": {"this_property": ["HSE06 single point with band energies, 2 runs (32 atoms, 24 k-points, bands at 4 k-points, spin-polarised): 42 to 50 s each on 16 vCPUs (AMD EPYC).", "PBEsol+U single point, 2 runs (32 atoms, 8 k-points, spin-polarised): 9 to 14 s each on 4 vCPUs (AMD EPYC).", "PBEsol+U search for the lowest filling of the orbitals (32 atoms, 8 k-points, spin-polarised, light settings): 1.9 min on 4 vCPUs (AMD EPYC).", "r²SCAN+U single point with independent-particle optics (32 atoms, 120 k-points, 60-point k-mesh for the optics, 193 bands, k·p interpolation between the k-points, spin-polarised): 65 s on 16 vCPUs (AMD EPYC).", "r²SCAN+U single point with independent-particle optics (32 atoms, 120 k-points, 1 k-point for the optics, 59 empty bands, spin-polarised): 27 s on 16 vCPUs (AMD EPYC).", "Together these used 58 vCPU-minutes."]}}